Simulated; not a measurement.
{"property": "segregation of a dopant, solute or vacancy to a planar fault", "host": "Rh", "host_structure": "fcc", "fault": "intrinsic stacking fault on (1 1 1)", "guest": "Pd on a site of Rh", "series": ["Guests on sites of Rh at the intrinsic stacking fault on (1 1 1) in fcc Rh"], "definition": "A segregation energy is that of the cell with the guest at a site, less that with it at the reference, 12.1 Å from the fault's middle. A negative one means that the fault binds the guest.", "method": "r²SCAN, with plane waves and PAW, in a fixed periodic cell of 132 sites, in which the faults lie 24 Å apart and the guest 9.3 Å from its images. The learned potential PET-MAD, which knows no charge, relaxed 15 starts, with the guest or its neighbours pushed off each site. r²SCAN relaxed every atom, from each ideal site, keeping each start's symmetry. The plane waves faded out smoothly about a cutoff of 450 eV, with Gaussian smearing of 0.2 eV, and energies are taken to zero width. It was relaxed on 4×4×1 k-points, and its energy is on 7×7×2. The DFT code's search for lower electronic states ran on each final structure, on the coarser mesh, and included magnetic ones. PBEsol and RPBE repeated the main sites as single points on r²SCAN's structures, at 360 and 360 eV. The structures were scaled by 0.995 for PBEsol and 1.014 for RPBE, which brings the pure host to that functional's own volume. There is no spin–orbit coupling, and no vibration or temperature. Neighbours are listed out to 3.28 Å, or to 1.22 times the nearest one's distance if that is more.", "known_errors": "No segregation energy has been checked directly. The changes that they imply in an intrinsic fault's energy missed their check against four measured alloys of Cu and Ag, with 5 to 10% of solute: all fell, as measured, but the median error was 75% (8 mJ/m²), and the three of Cu fell too far. Wider or longer cells, or denser k-meshes, moved the energies of ten substitutional solutes in nonmagnetic elemental metals by 0.005 eV (5%) on average, and at most by 0.02. Larger cells weren't tried in compounds. A search with three times the starts and no symmetry changed one of 13 cases drawn at random, none of them an interstitial, by over 0.01 eV. That was Ni in TiN, by 0.06, which can leave its site in several directions. A metal's expansion is an estimate, corrected by the finer mesh's stress and a guessed stiffness, and can differ by 0.05 Å from its relaxed structure's.", "segregation_energy_on_the_site_nearest_the_fault's_middle_eV": {"r2SCAN": -0.037, "PBEsol": -0.025, "RPBE": -0.028}, "agreement": "The methods agree on the sign. They span 0.012, or 40% of their mean size.", "sites": [{"height_ang": -1.11, "segregation_energy_eV": {"r2SCAN": -0.037, "PBEsol": -0.025, "RPBE": -0.028}, "r2SCAN": {"without_the_guest": {"stacking": "hexagonal", "neighbours_ang": "9 Rh at 2.687, 3 Rh at 2.702", "bader_charge_e": -0.01}, "neighbours_ang": "9 Rh at 2.706, 3 Rh at 2.724", "move_off_the_site_ang": 0.0, "bader_charge_e": -0.09, "segregation_on_the_coarser_mesh_eV": -0.046}}, {"height_ang": -3.3, "segregation_energy_eV": {"r2SCAN": 0.014, "PBEsol": 0.015, "RPBE": 0.013}, "r2SCAN": {"without_the_guest": {"stacking": "cubic", "neighbours_ang": "6 Rh at 2.684, 6 Rh at 2.688", "bader_charge_e": 0.01}, "neighbours_ang": "9 Rh at 2.705, 3 Rh at 2.710", "move_off_the_site_ang": 0.01, "bader_charge_e": -0.08, "segregation_on_the_coarser_mesh_eV": -0.006}}, {"height_ang": -5.49, "segregation_energy_eV": {"r2SCAN": 0.01}, "r2SCAN": {"without_the_guest": {"stacking": "cubic", "neighbours_ang": "3 Rh at 2.683, 9 Rh at 2.688", "bader_charge_e": 0.0}, "neighbours_ang": "12 Rh at 2.708", "move_off_the_site_ang": 0.0, "bader_charge_e": -0.09, "segregation_on_the_coarser_mesh_eV": -0.001}}, {"height_ang": -9.88, "segregation_energy_eV": {"r2SCAN": -0.003}, "r2SCAN": {"without_the_guest": {"stacking": "cubic", "neighbours_ang": "12 Rh at 2.688", "bader_charge_e": 0.0}, "neighbours_ang": "12 Rh at 2.708", "move_off_the_site_ang": 0.0, "bader_charge_e": -0.09, "segregation_on_the_coarser_mesh_eV": -0.005}}, {"height_ang": 12.07, "role": "the reference", "stands_at_eV": 0.0, "r2SCAN": {"without_the_guest": {"stacking": "cubic", "neighbours_ang": "12 Rh at 2.688", "bader_charge_e": 0.0}, "neighbours_ang": "12 Rh at 2.708", "move_off_the_site_ang": 0.0, "bader_charge_e": -0.09}}], "change_in_the_fault's_energy_for_each_percent_of_those_sites_mJ_per_m2": {"about": "It's an estimate for dilute guests spread at random, with no segregation. One part sums the energies on the 6 atomic planes of Rh nearest the fault, and is uncertain by about 0.8, from the reference alone. The other is from the fault's own stress, as each per cent changes the lattice by +0.028%, taken as alike along all axes.", "r2SCAN": -1.1, "its_parts": {"from_the_sites": -0.6, "from_the_lattice": -0.4}}, "relaxation_volume_at_the_reference_from_the_cell's_pressure_r2SCAN_ang3": 1.1, "clean_fault_r2SCAN": {"energy_mJ_per_m2": 248, "expansion_along_the_normal_ang": 0.0, "volume_for_each_site_ang3": 13.73}, "perfect_crystal_r2SCAN": {"space_group": "Fm-3m (225)", "unstrained_cell_to_which_the_indices_refer": {"a_ang": 3.801, "b_ang": 3.801, "c_ang": 3.801, "alpha": 90.0, "beta": 90.0, "gamma": 90.0}, "bulk_modulus_at_fixed_shape_and_sites_GPa": 281}, "structures_r2SCAN": {"about": "The atoms are those nearest the guest, in Å from it, with z along the fault's normal.", "cell_ang": [[8.063, -4.655, 0.0], [0.0, 9.311, 0.0], [0.0, 0.0, 24.144]], "at_a_height_of_-1.11_ang": ["Pd 0.000 0.000 0.000", "Rh 1.353 2.343 0.003", "Rh 2.706 0.000 0.003", "Rh -1.353 -2.343 0.003", "Rh 1.353 -2.343 0.003", "Rh -2.706 0.000 0.003", "Rh -1.353 2.343 0.003", "Rh 1.355 0.782 -2.209", "Rh 0.000 -1.565 -2.209", "Rh -1.355 0.782 -2.209", "Rh 1.350 0.780 2.233", "Rh 0.000 -1.559 2.233", "Rh -1.350 0.780 2.233", "Rh -2.681 -1.548 -2.185", "Rh 2.681 -1.548 -2.185", "Rh 0.000 3.096 -2.185", "Rh -2.683 -1.549 2.212", "Rh 2.683 -1.549 2.212", "Rh 0.000 3.099 2.212", "Rh 0.000 0.000 4.402", "Rh -1.344 -0.776 -4.384", "Rh 0.000 1.552 -4.384", "Rh 1.344 -0.776 -4.384", "Rh -4.031 -2.327 0.004", "Rh 1.343 -3.881 -2.189", "Rh 0.000 4.654 0.004", "Rh -2.690 3.104 -2.189", "Rh 4.031 -2.327 0.004", "Rh 1.343 -3.881 2.216", "Rh -2.690 3.104 2.216"], "at_the_reference": ["Pd 0.000 0.000 0.000", "Rh 1.353 2.344 0.000", "Rh 2.707 0.000 0.000", "Rh -1.353 -2.344 0.000", "Rh 1.353 -2.344 0.000", "Rh -2.707 0.000 0.000", "Rh -1.353 2.344 0.000", "Rh 1.353 0.781 -2.213", "Rh -1.353 -0.781 2.213", "Rh 1.353 -0.781 2.213", "Rh 0.000 -1.563 -2.213", "Rh 0.000 1.563 2.213", "Rh -1.353 0.781 -2.213", "Rh 2.683 1.549 2.193", "Rh -2.683 -1.549 -2.193", "Rh 0.000 -3.098 2.193", "Rh 2.683 -1.549 -2.193", "Rh -2.683 1.549 2.193", "Rh 0.000 3.098 -2.193", "Rh 4.032 2.328 0.000", "Rh 0.000 4.655 0.000", "Rh 4.032 -2.328 0.000", "Rh 2.690 -3.104 2.196", "Rh 1.343 -3.882 -2.196", "Rh -1.343 3.882 2.196", "Rh -2.690 3.104 -2.196", "Rh 1.345 0.776 4.394", "Rh -1.345 -0.776 -4.394", "Rh 0.000 -1.553 4.394", "Rh 1.345 -0.776 -4.394"]}, "run_times": ["r²SCAN relaxation of the perfect crystal, in the DFT code (1 atoms): 13 s on 8 vCPUs (AMD EPYC).", "r²SCAN relaxation of a fault, with single points of it and of the perfect crystal, in the DFT code (11 atoms): 267 s on 16 vCPUs (AMD EPYC).", "a search of a guest's sites and forms on the learned potential PET-MAD (132 atoms): 52 s on 16 vCPUs (AMD EPYC).", "r²SCAN runs of the wide cell without a guest, in the DFT code, 2 runs (132 atoms): 99 to 260 s each on 16 vCPUs (AMD EPYC, Intel Xeon).", "r²SCAN relaxation and single point of a guest at one site, in the DFT code, 5 runs (132 atoms): 1,640 to 2,477 s each on 16 vCPUs (AMD EPYC).", "PBEsol search for the perfect crystal's volume, in the DFT code (1 atoms): 7 s on 8 vCPUs (AMD EPYC).", "PBEsol single points on r²SCAN's structures, in the DFT code, 3 runs (132 atoms): 476 to 803 s each on 16 vCPUs (AMD EPYC).", "RPBE search for the perfect crystal's volume, in the DFT code (1 atoms): 8 s on 8 vCPUs (AMD EPYC).", "RPBE single points on r²SCAN's structures, in the DFT code, 3 runs (132 atoms): 626 to 958 s each on 16 vCPUs (AMD EPYC)."]}